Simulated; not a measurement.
{"formula": "Sr3Al4", "space_group": "Immm", "property": "orbital make-up of the electronic states", "method": {"name": "r²SCAN, with Löwdin's projections of the states", "program": "our DFT code", "known_error": "In our tests on 61 crystals, our DFT code and VASP agreed within 0.05 eV on a centre and 1 point on a share nine times in ten, but another choice of orbitals often changes a share by 10 to 60% of itself, and typically moves a centre by 0.1 eV, or by 0.3 for an early metal's d and 0.7 for a metal's p."}, "notes": ["Our DFT code projects the states on free atoms' orbitals, made orthogonal by Löwdin's method, and our own script averages over energy, so counts and shares are approximate.", "A shell's centre is the mean energy of the middle 80% of its filled states, over all its element's atoms, and its marks are the means around their 10% and 90% points. Its count includes its share of the bonds, so a formally empty shell has one too.", "Energies are from the Fermi level, and states are counted down to −17 eV. A shell may have gaps between its marks, so its centre is a mean and needn't be a level. Weight in a distant band can pull a mark far out, and the centre too.", "Densities of states are of both spins, and are converged to about 5%, except beside narrow peaks and in dips. Those at the Fermi level are averaged over about 0.1 eV, so beside a steep edge they take in its tail.", "The rest of the states lies in shells that aren't named, such as most elements' outer s, or in no orbital, as between the atoms. Most metals' empty p shells aren't projected on, so their neighbours' counts and shares take in part of that weight.", "The empty d shell of Sr is projected on for the shares, and not for the counts.", "The d shell of Sr is wide enough to take in part of the neighbours' states, so its weight at the Fermi level can be too high."], "structure": {"cell": {"a": 4.531, "b": 4.856, "c": 19.995}, "sites": [["Sr", "2a", 0, 0, 0], ["Sr", "4j", 0.5, 0, 0.184], ["Al", "4i", 0, 0, 0.4345], ["Al", "4j", 0.5, 0, 0.3679]], "relaxed_in": "r²SCAN", "starting_structure": "a calculated one from the Alexandria database"}, "values": {"filled_shells": {"Al 3p": {"electrons_per_atom": 2.8, "centre_eV": -1.51, "lower_mark_eV": -4.6, "upper_mark_eV": -0.2}}, "states_at_the_fermi_level_per_eV_per_atom": 0.56, "mean_states_per_eV_per_atom_in_ranges_from_the_fermi_level": {"−1.5 to 0 eV": 0.73, "−0.3 to 0 eV": 0.81, "0 to 0.3 eV": 0.5, "0 to 1.5 eV": 0.53}, "shares_at_the_fermi_level_percent": {"Al 3p": 60, "Sr 4d": 35, "the rest": 6}, "states_at_the_fermi_level_per_eV_per_atom_of_its_element": {"Sr 4d": 0.46, "Al 3p": 0.59}}, "ground_state": {"method": "r²SCAN", "program": "our DFT code", "energy_above_hull_meV_per_atom": 48, "magnetic_order": "none"}, "notes_on_the_results": {"notes": ["Within 1.5 eV of the Fermi level the density of states, per eV and atom and averaged over about 0.1 eV, is highest (1.04) at −0.45 eV. It stays above half of that from −1.48 to +0.08 eV. Within 1.5 eV of the Fermi level it is lowest (0.36) at +0.70 eV."]}, "run_times": {"this_property": ["Our DFT code, r²SCAN single point with density of states, 2 runs (7 atoms, 8×8×8 k-mesh, 15×15×15 k-mesh for the density of states): 25 to 26 s each on 16 vCPUs (AMD EPYC).", "Of these, the runs added for the analysis of the shells (methods run: r²SCAN) used 6.9 vCPU-minutes.", "Of these, the runs added for the analysis of the Fermi level (methods run: r²SCAN) used 6.7 vCPU-minutes.", "A calculation may also rest on runs that weren't added for it."]}}